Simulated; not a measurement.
{"formula": "Cu3NbO4", "space_group": "I-42m", "property": "surface energy and work function", "of": {"face": "(1 1 2)", "terminations": ["O, with Cu3Nb at 1.89 Å beneath it as cut", "3 O, with Cu3Nb at 0.63 Å beneath it as cut"]}, "method": {"name": "r²SCAN on a slab", "program": "dft", "known_error": "In our r²SCAN tests, work functions were 0.2 eV too low on average and up to 0.7 (37 faces of 16 crystals), and five elements' mean surface energies within 21% of measurement; compounds' are untested."}, "notes": ["The surface stress is rough: in our test on one face of a metal, it went from 0.8 to 1.9 N/m with the mesh and the thickness.", "The cut parts a slightly buckled plane of atoms, and a face that ends in the whole plane can have very different values.", "The cut breaks 16.2 Cu–O (2.04 to 2.05 Å) bonds per nm², for the two new faces together.", "The slab's two sides differ, so its energy and stress are their means, and any pair of numbers is in the order of the terminations.", "The slab is bare and stoichiometric. A learned potential (PET-OMat) chose its cut and starting positions, from which r²SCAN relaxed it, with its middle held. A reconstruction may have been missed, and no other thickness was tried.", "The remaining notes are on the crystal's structure and ground state.", "r²SCAN binds monovalent Cu in oxides too weakly against divalent Cu and the metal, by about 0.1 eV for each Cu atom in our test against measurement. So it makes Cu₂O unstable against CuO and Cu, though the real one is stable.", "r²SCAN puts Cu's and Ag's filled d levels too high, so such a compound's gap is typically 0.8 to 1.5 eV too narrow, and can close."], "caution": "Some of these results are doubtful; see the notes after them.", "values": {"mean_surface_energy_J_per_m2": null, "work_function_eV": null, "mean_tensile_surface_stress_averaged_over_directions_N_per_m": -0.7, "outer_atoms_move_out_from_slab_middle_A": [{"O": -0.01}, {"O": {"least": -0.17, "greatest": 0.16}}]}, "structure": {"cell": {"a": 4.65, "c": 9.142}, "sites": [["Cu", "2a", 0, 0, 0], ["Cu", "4d", 0, 0.5, 0.25], ["Nb", "2b", 0, 0, 0.5], ["O", "8i", 0.2347, 0.2347, 0.3816]], "relaxed_in": "r²SCAN", "starting_structure": "a calculated one from the Open Quantum Materials Database", "slab": {"atoms": 32, "thickness_A": 10.7, "surface_cell": {"a": 5.63, "b": 6.58, "gamma": 90.0}}}, "ground_state": {"method": "r²SCAN", "program": "dft", "energy_above_hull_meV_per_atom": 206, "magnetic_order": "none"}, "notes_on_the_results": {"notes": ["Relaxed in a learned potential, the crystal would itself distort in this face's cell. That may have lowered the surface energy by up to 0.18 J/m², so it isn't given as a value. The slab's free planes may have distorted too, so its other values are less sure.", "The crystal has next to no gap, but the slab has one of 0.45 eV, and its Fermi level is taken at the middle of that. So its levels are unreliable, and aren't given as values.", "The atoms of so soft a crystal can stay where the learned potential left them, with forces under the limit, so the outer atoms' moves are unsure."]}, "run_times": {"this_property": ["The learned potential PET-OMat, first guess at the structure, which DFT may not use (8 atoms): 10 s on 4 vCPUs (AMD EPYC).", "The learned potential PET-OMat, screening and relaxations of candidate slabs, 3 runs (at most 112 atoms): from 2.2 min (1 face) to 6.5 min (13 faces) on 16 vCPUs, summing to 11 min.", "r²SCAN relaxation in a fixed cell (32 atoms, 49 k-points, cell with vacuum, 7 steps): 8.2 min on 4 vCPUs (Intel Xeon Platinum 8488C).", "r²SCAN single point, 3 runs: from 29 s (8 atoms, 2,000 k-points) to 6.1 min (32 atoms, 100 k-points, cell with vacuum) on 4 vCPUs (Intel Xeon), summing to 8.9 min.", "r²SCAN single point (16 atoms, 1,120 k-points): 6 s on one H100 GPU.", "r²SCAN single point with band energies (32 atoms, 100 k-points, bands at 38 k-points, cell with vacuum): 8.9 min on 4 vCPUs (Intel Xeon 6975P-C).", "r²SCAN relaxation in a fixed cell, 3 runs (cell with vacuum): from 67 s (32 atoms, 42 k-points, 7 steps) to 1.9 min (48 atoms, 35 k-points, 6 steps) on 16 vCPUs (AMD EPYC), summing to 4.6 min.", "r²SCAN single point, 4 runs: from 54 s (16 atoms, 1,152 k-points) to 2.0 min (48 atoms, 70 k-points, cell with vacuum) on 16 vCPUs (AMD EPYC), summing to 5.8 min.", "r²SCAN single point with band energies, 3 runs (cell with vacuum): from 88 s (32 atoms, 90 k-points, bands at 22 k-points) to 3.2 min (48 atoms, 70 k-points, bands at 29 k-points) on 16 vCPUs, summing to 6.8 min.", "Together these used 9.4 vCPU-hours and 6 s of an H100.", "These runs were for 4 cuts of its faces together."]}}